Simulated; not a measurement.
{"formula": "MgZrRuSn", "space_group": "F-43m", "property": "relaxed structure and formation energy", "method": {"name": "r²SCAN", "program": "dft", "known_error": "On alloys and other crystals with few anions or none in our tests, it missed measured formation enthalpies by 0.05 eV per atom and volumes by 1.5% on average. Its competing phases and elements may have used any of our builds. Put on one zero, their energies agreed within 0.13 meV per atom in nine of ten, but about one magnetic run in fifty ended in another state."}, "notes": ["A learned potential took the relaxation's first steps, and DFT finished it. No distortion of lower symmetry was looked for, except any that an order of spins or orbitals brings, so the crystal may be unstable against one.", "The values with spin–orbit coupling rest on a further run, with no atom moved. All the others leave it out.", "The hull is built from a list of measured and predicted phases of these elements, in the same method. Most of those were relaxed by a learned potential and then loosely by DFT, which in a few left the potential's cell as it was.", "In our tests the cohesive energies of 22 transition metals missed by 0.4 eV per atom on average, and a compound carries its elements' errors in proportion.", "Our list of phases has no other structure of this formula, so none was compared.", "In an intermetallic compound, boride, carbide or silicide of a transition metal, the gap in r²SCAN can be too wide as well as too narrow."], "values": {"formation_energy_eV_per_atom": -0.41, "energy_above_hull_meV_per_atom": 111, "cohesive_energy_eV_per_atom": 4.65, "band_gap_eV": 1.06, "gap_is_direct": true, "least_direct_gap_eV": 1.06, "density_g_per_cm3": 7.82, "volume_Å3_per_atom": 17.8, "magnetic_order": "none", "formation_energy_with_spin_orbit_eV_per_atom": -0.409, "band_gap_with_spin_orbit_eV": 1.05, "least_direct_gap_with_spin_orbit_eV": 1.05, "dimensions_of_bonding": 3, "is_polar": false, "nearest_neighbours_Å": {"Mg–Zr": 2.85, "Ru–Sn": 2.85, "Zr–Ru": 2.85}, "neighbours": {"Mg": "4 Zr at 2.85 Å, 4 Sn at 2.85 Å and 6 Ru at 3.29 Å", "Zr": "4 Ru at 2.85 Å, 4 Mg at 2.85 Å and 6 Sn at 3.29 Å", "Ru": "4 Sn at 2.85 Å, 4 Zr at 2.85 Å and 6 Mg at 3.29 Å", "Sn": "4 Ru at 2.85 Å, 4 Mg at 2.85 Å and 6 Zr at 3.29 Å"}, "lowest_mixture_of_other_formulas": [{"formula": "Mg2Sn", "space_group": "Fm-3m", "share_of_atoms": 0.375, "formation_energy_eV_per_atom": -0.26, "structure_is_from": "the Materials Project"}, {"formula": "Ru2ZrSn", "space_group": "Fm-3m", "share_of_atoms": 0.278, "formation_energy_eV_per_atom": -0.655, "structure_is_from": "the Materials Project"}, {"formula": "ZrRu", "space_group": "Pm-3m", "share_of_atoms": 0.222, "formation_energy_eV_per_atom": -0.72, "structure_is_from": "the Materials Project"}, {"formula": "Zr5Sn4", "space_group": "P6_3/mcm", "share_of_atoms": 0.125, "formation_energy_eV_per_atom": -0.65, "structure_is_from": "the Materials Project"}], "energy_above_that_mixture_meV_per_atom": 111}, "structure": {"cell": {"a": 6.58}, "sites": [["Mg", "4a", 0, 0, 0], ["Zr", "4c", 0.25, 0.25, 0.25], ["Ru", "4b", 0.5, 0.5, 0.5], ["Sn", "4d", 0.75, 0.75, 0.75]], "relaxed_in": "r²SCAN", "before_relaxation": {"source": "a calculated one from the Open Quantum Materials Database", "space_group": "F-43m", "cell": {"a": 6.616}, "sites": [["Mg", "4a", 0, 0, 0], ["Zr", "4c", 0.25, 0.25, 0.25], ["Ru", "4b", 0.5, 0.5, 0.5], ["Sn", "4d", 0.75, 0.75, 0.75]]}}, "notes_on_the_results": {"notes": ["The formation energy is relative to hcp Mg, ω-Zr (lower in r²SCAN than its usual form), hcp Ru and grey Sn.", "No moments survive from a start with parallel spins.", "The band gap is direct, at L."]}, "run_times": {"relaxation_and_ground_state": ["The learned potential PET-MAD, first guess at the structure, which DFT may not use (4 atoms): 13 s on 4 vCPUs (AMD EPYC).", "r²SCAN single point, 3 runs (4 atoms): from 4 s (5×5×5 k-mesh) to 6 s (5×5×5 k-mesh, spin-polarised) on 4 vCPUs (AMD EPYC), summing to 15 s.", "r²SCAN relaxation (4 atoms, 5×5×5 k-mesh, 4 steps): 5 s on 4 vCPUs (AMD EPYC).", "r²SCAN single point with band energies, 3 runs (4 atoms, 5×5×5 k-mesh): from 5 s (bands at 47 k-points) to 5 s (bands at 19 k-points) on 4 vCPUs (AMD EPYC), summing to 15 s.", "r²SCAN+SOC single point with band energies (4 atoms, 5×5×5 k-mesh, bands at 9 k-points): 7 s on 4 vCPUs (AMD EPYC).", "Together these used 3.7 vCPU-minutes."]}}